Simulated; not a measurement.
{"formula": "Fr2LuAgF6", "space_group": "Fm-3m", "property": "band gap", "method": {"name": "HSE06, without phonons or spin–orbit coupling, but for the values that name the coupling", "program": "dft"}, "notes": ["The change that spin–orbit coupling makes to the gap is from HSE06 made self-consistent with it.", "The remaining notes are on the crystal's structure and ground state.", "Nearly all the compounds of Fr from which the hull is built are copies of like elements' compounds, so a missing competing phase is likelier than usual."], "values": {"band_gap_eV": 5.13, "gap_type": "indirect", "valence_top_at": "L", "conduction_bottom_at": "Γ", "least_direct_gap_eV": 5.4, "least_direct_gap_at": "Γ", "band_gap_with_spin_orbit_eV": 5.05, "least_direct_gap_with_spin_orbit_eV": 5.31}, "structure": {"cell": {"a": 9.231}, "sites": [["Fr", "8c", 0.25, 0.25, 0.25], ["Ag", "4a", 0, 0, 0], ["Lu", "4b", 0.5, 0.5, 0.5], ["F", "24e", 0.2688, 0, 0]], "relaxed_in": "r²SCAN", "starting_structure": "a guess, made by putting other elements into another crystal's structure, with its cell estimated from like compounds, by learned potentials and a fit to DFT's volumes"}, "ground_state": {"method": "r²SCAN", "program": "dft", "energy_above_hull_meV_per_atom": 0, "band_gap_eV": 3.7, "band_gap_with_spin_orbit_eV": 3.63, "magnetic_order": "none"}, "notes_on_the_results": {"on_the_method": {"known_error": "In our tests on ten ionic halides to which it gave 4 to 6 eV, HSE06 was 1.1 to 2.6 eV narrower than the measured band gap."}}, "run_times": {"this_property": ["HSE06 single point with band energies, 2 runs (10 atoms, 3×3×3 k-mesh): 8 s (bands at 3 k-points) and 11 s (bands at 1 k-point) on 16 vCPUs.", "HSE06+SOC single point with band energies (10 atoms, 3×3×3 k-mesh, bands at 1 k-point): 2.5 min on 32 vCPUs (Intel Xeon).", "Together these used 85 vCPU-minutes."]}}